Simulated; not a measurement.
{"material": "Nb₃Ge on β-Ga₂O₃(001)", "family": "contacts to zinc oxide and gallium oxide", "design": {"semiconductor": "beta-Ga2O3", "face": "(001)", "contact": "Nb3Ge"}, "name": "Nb₃Ge on β-Ga₂O₃(001)", "semiconductor": "beta-Ga2O3", "semiconductor_face": "(001)", "contact": "Nb3Ge", "contact_structure": "A15", "contact_space_group": "Pm-3n", "spin": "none, so any magnetic order is left out", "terminating_element": null, "segregated_element": null, "method": "Periodic cells of alternating semiconductor and contact, each with two interfaces and its own orientation of the contact, which takes the strain. The learned potential PET-MAD chose each cell's endings and arrangement. The DFT code then relaxed all but the semiconductor's middle in r²SCAN (PAW, 480 eV). A barrier joins r²SCAN's Fermi level to the bulk's HSE06 band edges through the electrostatic potential in that middle. It and the interface energy are means of the cell's two interfaces. The interface energy is against the bulk semiconductor and the strained contact, whose strain energy is the learned potential's, at the chemical potentials given, which are in the middle of any range that is left free, and against the pure element for any added atoms. That with no reservoir has each cell at the potentials that favour it least, of those that the two crystals allow. A relaxation has settled once its forces are under 0.12 eV/Å and the next step promises under 0.03 eV, or once they are under 0.35 eV/Å and two steps have gained under 0.03 eV.", "check_against_measurements": {"summary": "This method failed its comparison with measurements on such contacts. Against published electron barriers of 28 contacts on ZnO and β-Ga₂O₃, it was 0.57 eV off (root mean square), and 0.28 eV too low on average. The difference between two contacts was 0.75 eV off, which is worse than the 0.25 eV of predicting none, as it makes barriers vary with the metal far more than measured ones do. Compounds and interface energies are unchecked. That comparison came before the search was made to favour stoichiometric faces, and a rerun of most of its cases was still worse than predicting none. The calculated gaps of ZnO and β-Ga₂O₃ are only 2.50 and 4.19 eV, against a measured 3.35 (as quoted in Allen's thesis, University of Canterbury, 2008) and 4.88 (as quoted by Mock et al., Physical Review B 96, 245205, 2017), so hole barriers are probably too low. So these values are this method's, and aren't known to be a real contact's.", "properties": {}}, "notes": ["every interface is clean and at 0 K; the search lets the outer 3 to 4 Å of each crystal mix, which for a reactive metal can take up most or all of the contact, as that may be only 11 Å thick", "the search is short and can miss the lowest arrangement, and the barriers have no image lowering or band bending", "the k-mesh is shifted to leave out the zone's centre, so states at a band's very edge aren't sampled; a negative barrier means that the Fermi level lies in the band, and its size is rough", "in choosing the cells, any more or less O than a stoichiometric face has was priced at whichever end of the semiconductor's range of chemical potentials favours it least"], "caution": "Some of these results are doubtful; see the notes after them.", "electron_barrier_eV": 0.07, "hole_barrier_eV": 4.12, "hse06_band_gap_eV": 4.19, "interface_energy_J_per_m2": -0.85, "interface_energy_with_no_reservoir_J_per_m2": 0.83, "values_are": "means over the cells", "cells_without_a_result": 0, "barrier_standard_error_eV": 0.27, "barrier_standard_error_is": "from the 0.27 eV by which such a contact's cells usually scatter", "chemical_potentials_against_the_elements_eV": {"Ga": -2.61, "O": -1.74, "Nb": -0.22, "Ge": -0.67}, "cells": [{"contact_face": "(110)", "contact_strains_percent": [5.3, -5.6], "area_angstrom2": 74.5, "formula": "Ga64Ge16Nb48O105", "electron_barrier_eV": 0.07, "hole_barrier_eV": 4.12, "interface_energy_J_per_m2": -0.85, "rough_electron_barriers_at_the_semiconductors_upper_and_lower_faces_from_the_field_in_its_middle_eV": [0.17, -0.03], "k_mesh": [4, 4, 1], "largest_force_eV_per_angstrom": 0.165, "relaxation_settled": true, "thickest_mixed_layer_angstrom": 0.3, "contact_atoms": 64, "contact_atoms_over_3.6_angstrom_from_the_semiconductors": 38, "structure_from_the_learned_potential": {"lattice_angstrom": [[4.557, 6.128, 0.0], [-7.596, 6.128, 0.0], [-0.302, -4.273, 38.831]], "species": ["Nb", "Nb", "Nb", "Nb", "Ge", "Ge", "Ge", "Ge", "Nb", "Nb", "Nb", "Nb", "Nb", "Nb", "O", "O", "O", "O", "O", "O", "O", "O", "Ga", "O", "Ga", "O", "Ga", "Ga", "O", "O", "Ga", "Ga", "Ga", "Ga", "O", "O", "O", "O", "O", "O", "O", "O", "Ga", "Ga", "Ga", "Ga", "O", "O", "O", "O", "Ga", "Ga", "Ga", "Ga", "O", "O", "O", "O", "O", "O", "O", "O", "Ga", "Ga", "Ga", "Ga", "O", "O", "O", "O", "Ga", "Ga", "Ga", "Ga", "O", "O", "O", "O", "O", "O", "O", "O", "Ga", "Ga", "Ga", "Ga", "O", "O", "O", "O", "Ga", "Ga", "Ga", "Ga", "O", "O", "O", "O", "O", "O", "O", "O", "Ga", "Ga", "Ga", "Ga", "O", "O", "O", "O", "Ga", "Ga", "Ga", "Ga", "O", "O", "O", "O", "O", "O", "O", "O", "Ga", "Ga", "Ga", "Ga", "O", "O", "O", "O", "Ga", "Ga", "Ga", "Ga", "O", "O", "O", "O", "O", "O", "O", "O", "Ga", "Ga", "Ga", "Ga", "O", "O", "O", "O", "Ga", "Ga", "Ga", "Ga", "O", "O", "O", "O", "O", "O", "O", "O", "Ga", "Ga", "O", "Ga", "Ga", "O", "Ga", "Ga", "O", "Ga", "O", "Ga", "O", "O", "O", "O", "O", "O", "O", "O", "Nb", "Nb", "O", "Nb", "Nb", "Nb", "Nb", "Ge", "Ge", "Ge", "Ge", "Nb", "Nb", "Nb", "Nb", "Nb", "Nb", "Nb", "Nb", "Nb", "Nb", "Nb", "Nb", "Ge", "Ge", "Ge", "Ge", "Nb", "Nb", "Nb", "Nb", "Nb", "Nb", "Nb", "Nb", "Nb", "Nb", "Nb", "Nb", "Ge", "Ge", "Ge", "Ge", "Nb", "Nb", "Nb", "Nb", "Nb", "Nb", "Nb", "Nb"], "cartesian_positions_angstrom": [[-1.586, 4.241, -14.856], [-5.448, 7.315, -14.789], [-2.364, 7.338, -14.823], [1.347, 4.284, -14.394], [-3.796, 9.498, -14.111], [0.188, 6.717, -14.06], [-3.97, 5.194, -14.027], [-0.294, 1.927, -13.917], [-2.753, 2.71, -12.976], [-1.297, 8.907, -12.955], [-6.643, 5.741, -12.77], [2.709, 6.107, -12.726], [-1.653, 5.777, -12.339], [-4.01, 7.292, -12.308], [1.565, 4.366, -12.185], [0.242, 9.439, -11.799], [-2.328, 10.19, -11.69], [-1.722, 3.884, -11.614], [-5.934, 6.444, -10.921], [3.08, 6.238, -10.741], [-0.23, 6.217, -10.733], [-3.072, 6.247, -10.719], [1.533, 3.516, -10.54], [-4.482, 8.577, -10.407], [-2.954, 9.549, -10.091], [0.121, 2.397, -10.036], [0.051, 9.347, -9.983], [-1.478, 3.262, -9.923], [-1.532, 8.45, -9.747], [1.568, 8.353, -9.716], [1.433, 6.47, -9.634], [0.035, 0.524, -9.572], [-4.576, 6.537, -9.482], [-1.538, 6.571, -9.394], [1.538, 4.658, -9.011], [-4.57, 4.671, -8.852], [-2.978, 10.89, -8.861], [-1.57, 4.668, -8.741], [-6.046, 6.788, -8.203], [3.095, 6.744, -8.151], [-3.086, 6.756, -8.13], [0.004, 6.702, -8.097], [3.051, 4.884, -7.474], [-0.016, 4.838, -7.394], [-1.522, 10.977, -7.398], [-3.044, 4.834, -7.357], [-4.536, 9.072, -7.314], [-0.024, 2.926, -7.206], [-1.504, 9.06, -7.117], [-3.045, 2.924, -7.092], [-6.064, 8.131, -6.847], [-1.523, 1.908, -6.8], [0.002, 8.046, -6.776], [-3.046, 8.104, -6.797], [-3.038, 11.325, -6.285], [-4.57, 5.231, -6.276], [1.533, 5.146, -6.315], [-1.526, 5.238, -6.252], [0.001, 7.578, -5.029], [-1.517, 1.464, -5.043], [-3.049, 7.623, -5.054], [-6.07, 7.649, -5.09], [-3.038, 10.878, -4.484], [-4.557, 4.751, -4.484], [1.519, 4.751, -4.484], [-1.519, 4.751, -4.484], [0.0, 3.757, -4.196], [-4.557, 9.885, -4.196], [-3.038, 3.757, -4.196], [-1.519, 9.885, -4.196], [0.0, 1.848, -3.866], [-4.557, 7.976, -3.866], [1.519, 7.976, -3.866], [-1.519, 7.976, -3.866], [-3.038, 12.213, -3.178], [-4.557, 6.085, -3.178], [1.519, 6.085, -3.178], [-1.519, 6.085, -3.178], [0.0, 8.141, -2.462], [-1.519, 2.013, -2.462], [-3.038, 8.141, -2.462], [-6.076, 8.141, -2.462], [0.0, 6.251, -1.775], [3.038, 6.251, -1.775], [-3.038, 6.251, -1.775], [-6.076, 6.251, -1.775], [0.0, 4.341, -1.445], [3.038, 4.341, -1.445], [-3.038, 4.341, -1.445], [-1.519, 10.469, -1.445], [0.0, 9.476, -1.156], [-1.519, 3.348, -1.156], [-3.038, 9.476, -1.156], [1.519, 3.348, -1.156], [0.0, 0.476, -0.616], [-4.557, 6.604, -0.616], [1.519, 6.604, -0.616], [-1.519, 6.604, -0.616], [0.0, 9.008, 0.616], [-1.519, 2.88, 0.616], [-3.038, 9.008, 0.616], [1.519, 2.88, 0.616], [0.0, 0.008, 1.156], [-4.557, 6.136, 1.156], [1.519, 6.136, 1.156], [-1.519, 6.136, 1.156], [0.0, 5.143, 1.445], [3.038, 5.143, 1.445], [-3.038, 5.143, 1.445], [-6.076, 5.143, 1.445], [0.0, 3.233, 1.775], [-4.557, 9.361, 1.775], [-3.038, 3.233, 1.775], [-1.519, 9.361, 1.775], [0.0, 1.343, 2.462], [-4.557, 7.471, 2.462], [1.519, 7.471, 2.462], [-1.519, 7.471, 2.462], [0.0, 9.527, 3.178], [-1.519, 3.399, 3.178], [-3.038, 9.527, 3.178], [1.519, 3.399, 3.178], [0.0, 7.636, 3.866], [-1.519, 1.509, 3.866], [-3.038, 7.636, 3.866], [-6.076, 7.636, 3.866], [0.0, 5.727, 4.196], [3.038, 5.727, 4.196], [-3.038, 5.727, 4.196], [-6.076, 5.727, 4.196], [-4.557, 4.734, 4.484], [-1.519, 4.734, 4.484], [-3.038, 10.861, 4.484], [1.519, 4.734, 4.484], [0.002, 1.834, 5.09], [-4.558, 8.011, 5.054], [1.526, 8.012, 5.041], [-1.524, 8.025, 5.041], [-4.554, 4.256, 6.257], [-1.518, 4.236, 6.27], [-3.056, 10.457, 6.305], [1.525, 4.249, 6.275], [1.517, 7.532, 6.783], [-1.515, 7.54, 6.79], [-4.55, 7.566, 6.807], [-0.001, 1.386, 6.861], [-0.0, 6.505, 7.046], [-3.036, 6.539, 7.124], [3.017, 6.546, 7.233], [-6.05, 6.559, 7.252], [-3.031, 4.615, 7.378], [-1.512, 10.754, 7.381], [-0.003, 4.594, 7.379], [3.021, 4.621, 7.437], [-1.559, 8.91, 8.09], [-3.019, 2.723, 8.143], [-4.595, 8.876, 8.177], [-0.011, 2.74, 8.199], [-4.558, 4.78, 8.778], [1.511, 4.765, 8.847], [-1.568, 4.784, 8.871], [-3.061, 10.942, 9.003], [0.021, 9.044, 9.443], [-3.058, 9.092, 9.536], [-0.106, 7.156, 9.55], [-1.459, 2.957, 9.59], [1.486, 2.931, 9.662], [-3.122, 7.217, 9.743], [-4.652, 6.262, 9.846], [1.431, 6.244, 9.872], [3.04, 7.126, 10.023], [-1.609, 6.234, 10.009], [-6.216, 7.144, 10.09], [-3.12, 12.178, 10.419], [-1.419, 9.248, 10.728], [-3.046, 3.056, 10.812], [-4.555, 9.295, 10.846], [0.023, 3.356, 10.86], [-4.45, 5.476, 11.521], [1.081, 6.373, 11.704], [-1.78, 6.008, 11.804], [-2.961, 11.209, 12.112], [-1.214, 10.436, 12.292], [1.934, 8.005, 12.362], [-0.821, 1.449, 12.691], [-4.313, 9.141, 12.87], [0.424, 3.192, 12.961], [-3.38, 6.363, 13.079], [-0.31, 5.838, 13.154], [-5.787, 7.061, 14.138], [-1.762, 8.491, 14.16], [2.046, 5.189, 14.246], [-2.087, 3.859, 14.26], [-0.744, 1.573, 14.854], [-3.038, 10.792, 14.789], [0.753, 7.63, 14.884], [-4.557, 4.677, 14.866], [1.892, 3.051, 15.903], [-1.882, 6.171, 15.763], [-3.779, 7.706, 15.859], [-0.008, 4.574, 15.905], [2.696, 6.173, 16.724], [-1.135, 9.257, 16.727], [-6.5, 6.107, 16.681], [-2.686, 3.034, 16.78], [-0.205, 2.276, 17.674], [-3.982, 5.393, 17.643], [-3.606, 9.995, 17.666], [0.178, 6.902, 17.666], [1.501, 4.592, 18.586], [-2.304, 7.676, 18.583], [-5.29, 7.683, 18.595], [-1.505, 4.621, 18.586], [4.185, 6.136, 19.491], [0.371, 9.214, 19.465], [-1.52, 10.738, 19.48], [2.271, 7.668, 19.479], [0.403, 3.076, 20.401], [-3.396, 6.174, 20.416], [-4.189, 9.196, 20.434], [-0.43, 6.115, 20.394], [2.086, 5.368, 21.28], [-1.741, 8.41, 21.343], [-5.898, 6.887, 21.324], [-2.08, 3.86, 21.304], [-0.768, 1.535, 22.207], [-4.609, 4.564, 22.169], [-2.989, 10.778, 22.298], [0.781, 7.698, 22.171], [1.911, 3.079, 23.115], [-1.922, 6.158, 23.289], [-3.876, 7.607, 23.261], [0.031, 4.673, 23.19]]}, "structure_relaxed_in_r2scan": {"lattice_angstrom": [[4.557, 6.128, 0.0], [-7.596, 6.128, 0.0], [-0.294, -4.293, 38.823]], "species": ["Nb", "Nb", "Nb", "Nb", "Ge", "Ge", "Ge", "Ge", "Nb", "Nb", "Nb", "Nb", "Nb", "Nb", "O", "O", "O", "O", "O", "O", "O", "O", "Ga", "O", "Ga", "O", "Ga", "Ga", "O", "O", "Ga", "Ga", "Ga", "Ga", "O", "O", "O", "O", "O", "O", "O", "O", "Ga", "Ga", "Ga", "Ga", "O", "O", "O", "O", "Ga", "Ga", "Ga", "Ga", "O", "O", "O", "O", "O", "O", "O", "O", "Ga", "Ga", "Ga", "Ga", "O", "O", "O", "O", "Ga", "Ga", "Ga", "Ga", "O", "O", "O", "O", "O", "O", "O", "O", "Ga", "Ga", "Ga", "Ga", "O", "O", "O", "O", "Ga", "Ga", "Ga", "Ga", "O", "O", "O", "O", "O", "O", "O", "O", "Ga", "Ga", "Ga", "Ga", "O", "O", "O", "O", "Ga", "Ga", "Ga", "Ga", "O", "O", "O", "O", "O", "O", "O", "O", "Ga", "Ga", "Ga", "Ga", "O", "O", "O", "O", "Ga", "Ga", "Ga", "Ga", "O", "O", "O", "O", "O", "O", "O", "O", "Ga", "Ga", "Ga", "Ga", "O", "O", "O", "O", "Ga", "Ga", "Ga", "Ga", "O", "O", "O", "O", "O", "O", "O", "O", "Ga", "Ga", "O", "Ga", "Ga", "O", "Ga", "Ga", "O", "Ga", "O", "Ga", "O", "O", "O", "O", "O", "O", "O", "O", "Nb", "Nb", "O", "Nb", "Nb", "Nb", "Nb", "Ge", "Ge", "Ge", "Ge", "Nb", "Nb", "Nb", "Nb", "Nb", "Nb", "Nb", "Nb", "Nb", "Nb", "Nb", "Nb", "Ge", "Ge", "Ge", "Ge", "Nb", "Nb", "Nb", "Nb", "Nb", "Nb", "Nb", "Nb", "Nb", "Nb", "Nb", "Nb", "Ge", "Ge", "Ge", "Ge", "Nb", "Nb", "Nb", "Nb", "Nb", "Nb", "Nb", "Nb"], "cartesian_positions_angstrom": [[-1.615, 4.255, -14.842], [-5.494, 7.297, -14.794], [-2.373, 7.355, -14.772], [1.295, 4.285, -14.333], [-3.808, 9.554, -14.114], [0.223, 6.742, -14.081], [-4.045, 5.173, -14.035], [-0.328, 1.914, -13.937], [-2.738, 2.72, -12.964], [-1.251, 9.043, -13.042], [-6.608, 5.752, -12.736], [2.695, 6.082, -12.768], [-1.651, 5.712, -12.381], [-4.035, 7.372, -12.353], [1.534, 4.422, -12.1], [0.224, 9.174, -11.736], [-2.238, 10.199, -11.632], [-1.848, 3.893, -11.53], [-5.978, 6.457, -10.844], [3.063, 6.242, -10.714], [-0.253, 6.214, -10.724], [-3.074, 6.318, -10.723], [1.518, 3.526, -10.503], [-4.491, 8.608, -10.408], [-2.954, 9.558, -10.09], [0.107, 2.424, -9.971], [0.028, 9.303, -9.941], [-1.514, 3.24, -9.886], [-1.564, 8.457, -9.636], [1.551, 8.331, -9.59], [1.402, 6.452, -9.724], [0.019, 0.532, -9.581], [-4.58, 6.518, -9.512], [-1.574, 6.571, -9.42], [1.521, 4.685, -8.945], [-4.563, 4.658, -8.825], [-2.987, 10.887, -8.827], [-1.58, 4.666, -8.713], [-6.026, 6.786, -8.171], [3.15, 6.756, -8.093], [-3.106, 6.75, -8.102], [-0.037, 6.704, -8.069], [3.049, 4.913, -7.476], [-0.005, 4.864, -7.407], [-1.524, 10.996, -7.404], [-3.044, 4.848, -7.353], [-4.538, 9.094, -7.246], [-0.013, 2.956, -7.125], [-1.503, 9.086, -7.03], [-3.046, 2.944, -7.001], [-6.064, 8.129, -6.849], [-1.518, 1.928, -6.792], [0.001, 8.045, -6.781], [-3.04, 8.11, -6.805], [-3.032, 11.332, -6.258], [-4.571, 5.238, -6.252], [1.536, 5.181, -6.282], [-1.525, 5.247, -6.228], [0.0, 7.595, -5.006], [-1.514, 1.483, -5.014], [-3.049, 7.639, -5.033], [-6.069, 7.662, -5.062], [-3.038, 10.878, -4.484], [-4.557, 4.751, -4.484], [1.519, 4.751, -4.484], [-1.519, 4.751, -4.484], [0.0, 3.757, -4.196], [-4.557, 9.885, -4.196], [-3.038, 3.757, -4.196], [-1.519, 9.885, -4.196], [0.0, 1.848, -3.866], [-4.557, 7.976, -3.866], [1.519, 7.976, -3.866], [-1.519, 7.976, -3.866], [-3.038, 12.213, -3.178], [-4.557, 6.085, -3.178], [1.519, 6.085, -3.178], [-1.519, 6.085, -3.178], [0.0, 8.141, -2.462], [-1.519, 2.013, -2.462], [-3.038, 8.141, -2.462], [-6.076, 8.141, -2.462], [0.0, 6.251, -1.775], [3.038, 6.251, -1.775], [-3.038, 6.251, -1.775], [-6.076, 6.251, -1.775], [0.0, 4.341, -1.445], [3.038, 4.341, -1.445], [-3.038, 4.341, -1.445], [-1.519, 10.469, -1.445], [0.0, 9.476, -1.156], [-1.519, 3.348, -1.156], [-3.038, 9.476, -1.156], [1.519, 3.348, -1.156], [0.0, 0.476, -0.616], [-4.557, 6.604, -0.616], [1.519, 6.604, -0.616], [-1.519, 6.604, -0.616], [0.0, 9.008, 0.616], [-1.519, 2.88, 0.616], [-3.038, 9.008, 0.616], [1.519, 2.88, 0.616], [0.0, 0.008, 1.156], [-4.557, 6.136, 1.156], [1.519, 6.136, 1.156], [-1.519, 6.136, 1.156], [0.0, 5.143, 1.445], [3.038, 5.143, 1.445], [-3.038, 5.143, 1.445], [-6.076, 5.143, 1.445], [0.0, 3.233, 1.775], [-4.557, 9.361, 1.775], [-3.038, 3.233, 1.775], [-1.519, 9.361, 1.775], [0.0, 1.343, 2.462], [-4.557, 7.471, 2.462], [1.519, 7.471, 2.462], [-1.519, 7.471, 2.462], [0.0, 9.527, 3.178], [-1.519, 3.399, 3.178], [-3.038, 9.527, 3.178], [1.519, 3.399, 3.178], [0.0, 7.636, 3.866], [-1.519, 1.509, 3.866], [-3.038, 7.636, 3.866], [-6.076, 7.636, 3.866], [0.0, 5.727, 4.196], [3.038, 5.727, 4.196], [-3.038, 5.727, 4.196], [-6.076, 5.727, 4.196], [-4.557, 4.734, 4.484], [-1.519, 4.734, 4.484], [-3.038, 10.861, 4.484], [1.519, 4.734, 4.484], [0.0, 1.827, 5.055], [-4.558, 7.99, 5.026], [1.524, 7.992, 5.018], [-1.522, 7.999, 5.016], [-4.555, 4.242, 6.232], [-1.514, 4.226, 6.246], [-3.054, 10.424, 6.265], [1.523, 4.238, 6.249], [1.51, 7.526, 6.791], [-1.514, 7.53, 6.795], [-4.547, 7.548, 6.807], [-0.005, 1.382, 6.854], [-0.002, 6.485, 6.986], [-3.033, 6.512, 7.045], [3.019, 6.524, 7.147], [-6.059, 6.533, 7.147], [-3.03, 4.587, 7.383], [-1.518, 10.732, 7.391], [-0.0, 4.575, 7.394], [3.031, 4.594, 7.434], [-1.542, 8.897, 8.058], [-3.019, 2.724, 8.11], [-4.596, 8.863, 8.133], [-0.011, 2.726, 8.164], [-4.536, 4.781, 8.746], [1.513, 4.762, 8.808], [-1.543, 4.767, 8.843], [-3.051, 10.926, 8.893], [0.04, 9.05, 9.495], [-3.014, 9.098, 9.575], [-0.079, 7.154, 9.509], [-1.429, 2.935, 9.63], [1.519, 2.911, 9.66], [-3.089, 7.212, 9.672], [-4.599, 6.24, 9.87], [1.448, 6.227, 9.876], [3.07, 7.094, 9.967], [-1.577, 6.236, 9.98], [-6.181, 7.11, 9.99], [-3.084, 12.152, 10.347], [-1.415, 9.314, 10.691], [-3.019, 2.993, 10.79], [-4.532, 9.298, 10.793], [0.054, 3.303, 10.83], [-4.397, 5.445, 11.504], [1.102, 6.286, 11.675], [-1.76, 6.028, 11.762], [-2.962, 11.194, 11.977], [-1.204, 10.499, 12.392], [1.945, 7.914, 12.384], [-0.808, 1.418, 12.708], [-4.241, 9.219, 12.871], [0.433, 3.145, 13.0], [-3.361, 6.359, 13.064], [-0.336, 5.854, 13.16], [-5.751, 7.105, 14.14], [-1.772, 8.456, 14.184], [2.029, 5.156, 14.247], [-2.075, 3.906, 14.253], [-0.727, 1.626, 14.883], [-3.05, 10.759, 14.904], [0.745, 7.648, 14.87], [-4.561, 4.716, 14.905], [1.867, 3.058, 15.968], [-1.892, 6.178, 15.836], [-3.784, 7.7, 15.898], [-0.019, 4.614, 15.932], [2.678, 6.2, 16.707], [-1.13, 9.277, 16.756], [-6.51, 6.123, 16.677], [-2.721, 3.041, 16.761], [-0.231, 2.292, 17.695], [-3.999, 5.404, 17.678], [-3.616, 10.009, 17.692], [0.182, 6.928, 17.682], [1.486, 4.609, 18.596], [-2.336, 7.66, 18.578], [-5.312, 7.696, 18.589], [-1.506, 4.655, 18.58], [4.167, 6.141, 19.445], [0.354, 9.245, 19.422], [-1.548, 10.725, 19.555], [2.256, 7.687, 19.537], [0.391, 3.092, 20.383], [-3.418, 6.176, 20.405], [-4.226, 9.187, 20.425], [-0.435, 6.143, 20.4], [2.084, 5.393, 21.277], [-1.75, 8.42, 21.302], [-5.917, 6.889, 21.333], [-2.098, 3.875, 21.297], [-0.785, 1.536, 22.218], [-4.653, 4.555, 22.19], [-2.998, 10.781, 22.32], [0.783, 7.752, 22.174], [1.929, 3.093, 23.026], [-1.951, 6.168, 23.152], [-3.872, 7.622, 23.219], [0.003, 4.688, 23.16]]}}], "notes_on_the_results": {"notes": ["in cell 1 the two interfaces together hold much more O than the semiconductor's formula gives, as the search could add and remove atoms; a real contact with less O to draw on could have another barrier", "at electron barriers under 0.31 eV the Fermi level is inside r²SCAN's own conduction band, whose electrons may hold the barrier up", "a negative interface energy may mean that the two crystals gain by reacting, or may come from where a free chemical potential was put in its range. The barrier is that of the arrangements found, and another search could give a different one", "the search could add or remove atoms at the chemical potentials given, as if from a reservoir, and the interface energy includes what that gained; had the two crystals been their only source, with pure elements left over, the same cells would give 0.83 J/m², or less if those elements reacted in turn", "the valence edge is the highest level on the k-mesh, without spin–orbit coupling, so the gap and the hole barrier may be a little over this method's converged values"]}, "run_times": ["structure search with the learned potential PET-MAD (233 atoms): 872 s on 16 vCPUs (Intel Xeon).", "r²SCAN relaxation (233 atoms): 540 s on 16 vCPUs (AMD EPYC).", "r²SCAN single point (233 atoms): 485 s on 60 vCPUs (AMD EPYC)."]}